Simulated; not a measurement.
{"formula": "Sr2MgNi3Ge4", "space_group": "P-4m2", "property": "orbital make-up of the electronic states", "method": {"name": "r²SCAN, with Löwdin's projections of the states", "program": "our DFT code", "known_error": "In our tests on 61 crystals, our DFT code and VASP agreed within 0.05 eV on a centre and 1 point on a share nine times in ten, but another choice of orbitals often changes a share by 10 to 60% of itself, and typically moves a centre by 0.1 eV, or by 0.3 for an early metal's d and 0.7 for a metal's p."}, "notes": ["Our DFT code projects the states on free atoms' orbitals, made orthogonal by Löwdin's method, and our own script averages over energy, so counts and shares are approximate.", "A shell's centre is the mean energy of the middle 80% of its filled states, over all its element's atoms, and its marks are the means around their 10% and 90% points. Its count includes its share of the bonds, so a formally empty shell has one too.", "Energies are from the Fermi level, and states are counted down to −12 eV, or −17 for Ge 4s and Ge 4p. A shell may have gaps between its marks, so its centre is a mean and needn't be a level. Weight in a distant band can pull a mark far out, and the centre too.", "Densities of states are of both spins, and are converged to about 5%, except beside narrow peaks and in dips. Those at the Fermi level are averaged over about 0.1 eV, so beside a steep edge they take in its tail.", "The rest of the states lies in shells that aren't named, such as most elements' outer s, or in no orbital, as between the atoms. Most metals' empty p shells aren't projected on, so their neighbours' counts and shares take in part of that weight.", "The empty d shell of Sr is projected on for the shares, and not for the counts.", "The d shell of Sr is wide enough to take in part of the neighbours' states, so its weight at the Fermi level can be too high."], "values": {"filled_shells": {"Ni 3d": {"electrons_per_atom": 8.9, "centre_eV": -1.78, "lower_mark_eV": -3.0, "upper_mark_eV": -0.7}, "Ge 4s": {"electrons_per_atom": 1.6, "centre_eV": -8.52, "lower_mark_eV": -10.3, "upper_mark_eV": -4.4}, "Ge 4p": {"electrons_per_atom": 3.4, "centre_eV": -2.61, "lower_mark_eV": -5.2, "upper_mark_eV": -0.5}}, "states_at_the_fermi_level_per_eV_per_atom": 0.49, "mean_states_per_eV_per_atom_in_ranges_from_the_fermi_level": {"−1.5 to 0 eV": 0.93, "−0.3 to 0 eV": 0.55, "0 to 0.3 eV": 0.48, "0 to 1.5 eV": 0.37}, "shares_at_the_fermi_level_percent": {"Ge 4p": 38, "Ni 3d": 38, "Sr 4d": 15, "Ge 4s": 3, "the rest": 6}, "states_at_the_fermi_level_per_eV_per_atom_of_its_element": {"Sr 4d": 0.37, "Ni 3d": 0.61, "Ge 4s": 0.036, "Ge 4p": 0.47}}, "structure": {"cell": {"a": 4.248, "c": 10.208}, "sites": [["Sr", "2g", 0, 0.5, 0.2587], ["Mg", "1a", 0, 0, 0], ["Ni", "1b", 0.5, 0.5, 0], ["Ni", "2g", 0, 0.5, 0.6131], ["Ge", "1c", 0.5, 0.5, 0.5], ["Ge", "1d", 0, 0, 0.5], ["Ge", "2g", 0, 0.5, 0.8524]], "relaxed_in": "r²SCAN", "starting_structure": "a calculated one from the Alexandria database"}, "ground_state": {"method": "r²SCAN", "program": "our DFT code", "energy_above_hull_meV_per_atom": 75, "magnetic_order": "none"}, "notes_on_the_results": {"notes": ["Within 1.5 eV of the Fermi level the density of states, per eV and atom and averaged over about 0.1 eV, is highest (1.73) at the lower end of that range. Within 1.5 eV of the Fermi level it is lowest (0.27) at the upper end of that range."]}, "run_times": {"this_property": ["Our DFT code, r²SCAN single point with density of states, 2 runs (10 atoms, 324 k-points, 1,792-point k-mesh for the density of states): 37 to 39 s each on 16 vCPUs (AMD EPYC).", "Of these, the runs added for the analysis of the shells (methods run: r²SCAN) used 9.9 vCPU-minutes.", "Of these, the runs added for the analysis of the Fermi level (methods run: r²SCAN) used 10 vCPU-minutes.", "A calculation may also rest on runs that weren't added for it."]}}